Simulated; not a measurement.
{"formula": "CsBeVTe3", "space_group": "P2_1/m", "property": "Bader charges", "method": {"name": "r²SCAN+rVV10, with Bader's analysis of the density", "program": "our DFT code", "known_error": "In our tests on over 100 crystals, our DFT code's and VASP's mean charges of an element differed by 0.01 e in the median, and by about 0.3 e at most, in perchlorates, where our DFT code's match a calculation with all the electrons."}, "notes": ["Sites are numbered by element in the order of the structure's list, and are given only where an element's atoms differ by 0.05 e or more.", "A Bader charge is not an oxidation state: in a salt it's usually smaller, and in an alloy it also counts how the atoms share the space.", "Our own script averages the atoms' charges, and gives any maximum of the density on a bond between two like atoms of a non-metal or metalloid to those atoms.", "The values leave out spin–orbit coupling.", "The remaining notes are on the crystal's structure and ground state.", "Without a U, the gap in r²SCAN+rVV10 of a compound with moments on an open d shell can be several times too narrow.", "With spin–orbit coupling a gap in r²SCAN+rVV10 is usually too narrow, so it needn't be nearer the real one than the gap without.", "r²SCAN+rVV10 can choose the wrong magnetic order, or give one to a crystal that really has none."], "caution": "The crystal's structure or ground state is in some doubt; see the notes after the results.", "structure": {"cell": {"a": 10.024, "b": 4.053, "c": 10.317, "beta": 116.68}, "sites": [["Cs", "2e", 0.2025, 0.25, 0.2416], ["Be", "2e", 0.0788, 0.25, 0.5971], ["V", "2e", 0.6428, 0.25, 0.1219], ["Te", "2e", 0.1509, 0.25, 0.8535], ["Te", "2e", 0.5217, 0.25, 0.835], ["Te", "2e", 0.8007, 0.25, 0.4467]], "relaxed_in": "r²SCAN+rVV10", "starting_structure": "a calculated one from the Alexandria database"}, "values": {"mean_charges_e": {"Cs": 0.77, "Be": 1.55, "V": 1.18, "Te": -1.17}, "charges_of_unlike_sites_e": {"Te1": -1.17, "Te2": -0.88, "Te3": -1.45}, "mean_basin_volumes_Å3": {"Cs": 38.3, "Be": 3.1, "V": 12.3, "Te": 42.7}}, "ground_state": {"method": "r²SCAN+rVV10", "program": "our DFT code", "energy_above_hull_meV_per_atom": 17, "magnetic_order": "ferromagnetic", "kind_of_order_is_decided_in_this_method": false}, "notes_on_the_results": {"notes": ["The basins leave out 3% of the cell, where the density is under 0.001 electrons per bohr³.", "The remaining notes are on the crystal's structure and ground state.", "The magnetic order is undecided, since the lowest states are too close to rank with confidence."]}, "run_times": {"this_property": ["Our DFT code, r²SCAN+rVV10 single point with Bader charges (12 atoms, 120 k-points, spin-polarised): 84 s on 16 vCPUs (Intel Xeon)."]}}